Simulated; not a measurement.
{"formula": "MgHfN2", "space_group": "Pnma", "property": "refractive index and optical absorption", "method": {"name": "r²SCAN by independent particles, moved to HSE06's gap, without excitons, local fields, phonons or spin–orbit coupling", "program": "dft", "known_error": "In our tests on 54 crystals with direct gaps over 1.2 eV, it missed the refractive index measured below the gap by 3% on average, while Abbe numbers were about a quarter too high, and absorption near the edge was often only half the measured."}, "notes": ["The onsets share the error of HSE06's gap. In our tests on 150 semiconductors to which it gave 1 to 4 eV, HSE06 missed the measured gap by 0.3 eV on average, and was up to about 1 eV too narrow in ionic ones.", "Coordinates of k are in the reciprocal axes of the conventional cell.", "The remaining notes are on the crystal's structure and ground state.", "The gap in r²SCAN is typically 20 to 30% too narrow, by our tests."], "structure": {"cell": {"a": 6.368, "b": 4.419, "c": 7.386}, "sites": [["Mg", "4c", 0.0783, 0.25, 0.1187], ["Hf", "4c", 0.0878, 0.25, 0.6304], ["N", "4c", 0.4157, 0.25, 0.632], ["N", "4c", 0.4206, 0.25, 0.1152]], "relaxed_in": "r²SCAN", "starting_structure": "a calculated one from the Alexandria database"}, "values": {"refractive_index_at_long_wavelengths": 2.37, "electronic_permittivity": 5.6, "refractive_index_at_589_nm": 2.47, "refractive_index_at_589_nm_by_polarisation": {"along a": 2.43, "along b": 2.56, "along c": 2.42}, "birefringence_at_long_wavelengths": 0.104, "birefringence_at_589_nm": 0.146, "abbe_number": null, "onset_of_direct_absorption_at_1_per_μm_eV": 3.18, "onset_above_band_gap_eV": 0.55, "onset_of_direct_absorption_at_10_per_μm_eV": 3.78, "direct_absorption_at_589_nm_per_μm": 0, "efficiency_of_an_ideal_solar_cell_0.5_μm_thick_by_direct_absorption_percent": 3.6}, "ground_state": {"method": "r²SCAN", "program": "dft", "energy_above_hull_meV_per_atom": 49, "magnetic_order": "none"}, "notes_on_the_results": {"notes": ["Every transition is moved up by 0.67 eV, which makes the least direct gap 2.73 eV, as in HSE06. The band gap in HSE06 is 2.64 eV, and without phonons nothing is absorbed between the two.", "The transition across r²SCAN's least direct gap, at a point near k = (0, 0, 0.1), is weak: its Kane energy 2|p|²/m is 0.07 eV, as a mean over polarisations (0.00 along a, 0.00 along b and 0.21 along c). The first transition at that point whose mean Kane energy is 1 eV or more lies 0.80 eV higher.", "Direct absorption that is under 1 per μm, but can still matter in a thick piece, begins at the least direct gap of 2.73 eV.", "Some polarisation reaches 1 per μm at 2.94 eV, and at 3.75 eV all of them do, a spread of 0.80 eV. By axis, it is first reached at 3.75 eV along a, 3.40 eV along b and 2.94 eV along c.", "Up to 10 eV, the mean ε₂, smoothed, has peaks of 5.3 at 5.1 eV and 8.8 at 7.0 eV.", "The mean index rises by 0.0883 from 656 to 486 nm, for an Abbe number of 16.6, which doesn't count, since the crystal absorbs at or near those wavelengths.", "Sunlight (AM1.5G) offers 4.7 mA/cm² above the band gap of 2.64 eV, of which a film 500 nm thick on a mirror, with no reflection at its front, absorbs 1.7 by direct transitions. With only the radiative loss of a perfect absorber with that gap, a film's efficiency would be 3.6%.", "The remaining notes are on the crystal's structure and ground state.", "The crystal lies 49 meV per atom above another structure of this formula, one built by analogy with a form of MgZrN₂, in space group I4_1/amd."]}, "run_times": {"this_property": ["HSE06 single point with band energies (16 atoms, 54 k-points, bands at 3 k-points): 25 s on 16 vCPUs (AMD EPYC).", "r²SCAN single point with independent-particle optics, 2 runs (16 atoms, 90 k-points): 21 s (1 k-point for the optics, 43 empty bands) and 9.7 min (67 empty bands) on 4 vCPUs (AMD EPYC).", "Together these used 47 vCPU-minutes."]}}